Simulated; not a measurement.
{"defect": "interstitial Cu", "place": "1.4 Å into the amorphous SiO₂ from interface 1, the Si face, (0001), of 4H-SiC under SiO₂", "stack": "SiO₂ on the polar faces of 4H-SiC", "series": ["an interstitial at one place by the interface (at atom O253) in a stack of SiO₂ on the polar faces of 4H-SiC, by its element"], "model": "The clean cell has 282 atoms and is 11.1 × 11.1 Å in the plane. It repeats 15 Å of 4H-SiC and 11 Å of amorphous SiO₂, with no vacuum. In the plane the 4H-SiC has r²SCAN's lattice constant (a = 3.078 Å). The film is one small, fully bonded network of about 2.2 g/cm³, which stands in for the glass. Interface 1 has 11 Si–O bonds to the film, with one C adatom on three Si. Interface 2 has eight C–Si and three C–O bonds to the film. The cell is one of 48 networks that were annealed by switching bonds under a model of springs, with eight H atoms on chosen sorts of site. The learned potential PET-MAD relaxed the lowest, and r²SCAN chose among eight for a low energy, a clean gap, a small field in the channel and a usual density. The cell was aged until 47 anneals and pushes with PET-MAD proposed nothing that r²SCAN put 0.01 eV lower. r²SCAN then relaxed its atoms and its period. A real interface has many local structures, and this is only one.", "method": "Plane-wave PAW DFT in our DFT code, with waves that fade out about a cutoff of 510 eV and end at 561, the one k-point (¼, ¼, ¼) and 0.01 eV of Gaussian smearing. The meta-GGA r²SCAN and the screened hybrid HSE06 each relaxed all the atoms, at a fixed lattice. The learned potential PET-MAD, which knows no charge, relaxed 70 starts near this site and proposed 20 forms. Rough neutral single points, and then the relaxed states' orbitals, suggested which charges could be stable with the Fermi level between about -1.6 and 4.7 eV on HSE06's scale below. No charge past ±4 was tried, nor past ±2 in a cell that differs from the clean one only by an O atom or an added H. r²SCAN relaxed the likeliest forms, and some that were built by rule, with the charge +4, +3, +2, +1, 0 or −1. In each charge that it held, it also relaxed any new form among the lowest two that another learned potential found from those forms and 32 or more distortions. That search had two rounds, whose starts and forms are counted together, repeats included. The second had more and other distortions, and handed up to twice as many forms to r²SCAN. HSE06 relaxed the lowest of them and further starts, with the charge +1, 0 or −1. Each charge's lowest state was then solved again, in every functional, with a free spin and a search for lower electronic states. A charge counts only if it stays at the defect. Its periodic images are removed by this study's own solution of Komsa and Pasquarello's model, with a Gaussian charge and a fitted dipole between layers of calculated permittivity, lined up at the far atoms. As a check, HSE06 relaxed each state again in a cell of twice the area, without that search. A layer's band edges are calculated apart, in the same functional on a k-mesh, and lined up by the potential at its inner atoms. They are the bulk material's, and lack a thin layer's confinement, though a monolayer's are those of the lone sheet. A crystal's have r²SCAN's shift from spin–orbit coupling, which nothing else has, and a glass's lie in the tails of its bands. No energy has vibrations or temperature.", "known_errors": "Against 10 measured levels of dangling bonds at Si and SiC under SiO₂, HSE06 was 0.58 eV off on average (28% of the gap). That failed our check, as it did no better between like cases than predicting no change. On Si its +1/0 levels were on average 0.31 eV too low (28%), and its 0/−1 levels 0.13 eV too high (12%). On SiC those of a C adatom over a second-layer C, which may not be the measured centre, were 2.01 eV too high (62%). On the hollow site, which was tried afterwards, its +1/0 level was 0.43 eV too low (13%), and its 0/−1 level 0.92 eV too high (28%). Against 46 measured levels of main-group defects in bulk crystals, placed in the middle of such stacks' channels, HSE06 gave a value for 43, and was 0.13 eV off on average (7% of the gap). That missed our marks, but beat predicting no change between like cases. Against 24 measured levels of transition metals placed likewise, HSE06 was 0.18 eV off on average (13% of the gap). That passed our check. Against 9 measured levels in insulators, which are less surely assigned, HSE06 gave a value for 7, and was 0.54 eV off on average (8% of the insulator's calculated gap), mostly too low. That missed our marks, but beat predicting no change between like cases. Against 36 measured valence offsets at insulators, HSE06 was 0.73 eV off on average (36% of their size), mostly too low. That missed our marks, but beat predicting no change between like cases. HSE06's isotropic hyperfine couplings were a median of 22% from 9 measured ones. That missed our marks, but beat predicting no change between like cases. This stack's HSE06 barrier for holes from 4H-SiC into amorphous SiO₂, at its (0001) face, is 0.64 eV (23%) under the median of 4 laboratories' measurements, which span 1.1 eV. This stack's HSE06 barrier for electrons from the valence edge of 4H-SiC into amorphous SiO₂, at its (0001) face, is 0.72 eV (12%) under one laboratory's measurement. A 4×4 k-mesh moved r²SCAN's formation energies of seven defects by up to 0.03 eV (about 1%) in a stack on Si that is 12 Å wide, and a Si vacancy's by 0.18 eV (about 5%) in one of 11 Å. The search for forms had one round unless the method says two, and it can miss a lower one, above all in a glass. After one round, a harder search put some charge over 0.1 eV lower in r²SCAN in 18 of 70 random defects, by 0.55 eV on average (19% of those formation energies) and up to 1.3. After two, a third round did so in 8 of 50 others, by 0.47 eV on average (23% of those formation energies) and up to 1.0. A state with fewer than two unpaired electrons had our DFT code's light search for lower electronic states, and its standard one lowered none of 180 such states. In 139 defects, VASP's r²SCAN levels on the same structures differed by 0.02 eV on average (0.8% of the first layer's HSE06 gap).", "notes": ["The defect may have further levels in its own layer's wider gap, since a charge whose orbital lies in the bands of 4H-SiC can't be kept on it here."], "conventions": "Edges, levels and orbitals count from each functional's own valence edge of 4H-SiC, where that layer comes nearest to the defect. A formation energy has the Fermi level there, and exchanges atoms with fcc Cu. A solid element has its r²SCAN structure, a dense k-mesh, and no spin unless it's Cr, Mn, Fe, Co or Ni. A hybrid's energy for a metal is a doubtful zero, as the program often warned there of an unstable state, and its search lowered Co and Ni by 0.1 to 0.3 eV an atom. Atoms keep their numbers in the clean stack. The near atoms' places count from the defect's centre, with z across the layers. Each is at its periodic image nearest that, so a bond may cross the cell's edge. An IAO charge is an atom's charge in our DFT code's intrinsic atomic orbitals. A distortion includes any shift of whole layers against each other, which so small a cell can exaggerate.", "band_edges_eV": {"HSE06": {"4H-SiC": {"valence": 0.0, "conduction": 3.13}, "amorphous SiO₂": {"valence": -2.24, "conduction": 5.23}}, "HISS": {"4H-SiC": {"valence": 0.0, "conduction": 3.67}, "amorphous SiO₂": {"valence": -2.61, "conduction": 5.94}}, "TASK": {"4H-SiC": {"valence": 0.0, "conduction": 2.96}, "amorphous SiO₂": {"valence": -2.07, "conduction": 6.42}}, "r²SCAN": {"4H-SiC": {"valence": 0.0, "conduction": 2.6}, "amorphous SiO₂": {"valence": -1.82, "conduction": 4.55}}, "G₀W₀ from HSE06, in the bulk crystal, on HSE06's scale, with no like correction to the defect's levels": {"known_error": "G₀W₀'s edges aren't shown to be better than the hybrids'. It has no vertex terms or vibrations, its gap of Si is 1.41 eV, or 26% over the 1.12 measured at room temperature, and a start from r²SCAN made seven crystals' gaps 6 to 15% narrower.", "4H-SiC": {"valence": -0.68, "conduction": 3.01}}}, "lowest held charges as the Fermi level rises through the gap of 4H-SiC": {"HSE06": ["+1", "0", "−1"], "HISS": ["+1", "0", "−1"], "TASK": ["+1", "0", "−1"], "r²SCAN": ["+1", "0", "−1"]}, "charge_transition_levels": [{"charges": "+1/0", "eV": {"HSE06": 1.63, "HISS": 1.92, "TASK": 1.29, "r²SCAN": 1.28}, "against 4H-SiC": {"in the gap": ["HSE06", "HISS", "TASK", "r²SCAN"]}, "in_HSE06": {"both_charges_can_be_the_lowest": true, "mass_weighted_distortion_angstrom_root_u": 2.5, "from the edges of 4H-SiC, eV": {"over_valence": 1.63, "under_conduction": 1.5}, "from the edges of amorphous SiO₂, eV": {"over_valence": 3.87, "under_conduction": 3.6}, "at the fixed atoms of charge +1": {"vertical_level_eV": 2.37, "relaxation_energy_eV": 0.74}, "at the fixed atoms of charge 0": {"vertical_level_eV": 0.91, "relaxation_energy_eV": 0.72}, "eV in a cell of twice the area": 1.61}}, {"charges": "0/−1", "eV": {"HSE06": 2.7, "HISS": 3.09, "TASK": 2.45, "r²SCAN": 2.31}, "against 4H-SiC": {"in the gap": ["HSE06", "HISS", "TASK", "r²SCAN"]}, "in_HSE06": {"both_charges_can_be_the_lowest": true, "mass_weighted_distortion_angstrom_root_u": 1.9, "from the edges of 4H-SiC, eV": {"over_valence": 2.7, "under_conduction": 0.43}, "from the edges of amorphous SiO₂, eV": {"over_valence": 4.94, "under_conduction": 2.53}, "at the fixed atoms of charge 0": {"vertical_level_eV": 3.28, "relaxation_energy_eV": 0.58}, "at the fixed atoms of charge −1": {"vertical_level_eV": 2.03, "relaxation_energy_eV": 0.68}, "eV in a cell of twice the area": 2.7}}], "U = E(q+1) + E(q−1) − 2E(q), in eV, by q": {"0": {"HSE06": 1.07, "HISS": 1.18, "TASK": 1.16, "r²SCAN": 1.03}}, "charge_states": [{"charge": "+1", "formation_energy_eV": {"HSE06": -0.91, "HISS": -1.27, "r²SCAN": -0.55}, "in_HSE06": {"net_spin_moment_mu_B": 0, "atoms": [{"atom": "Cu283", "bonds_angstrom": {"C181": 1.902, "O224": 2.068, "Si176": 2.671}, "bond_angles_degrees": [77.2, 113.4, 160.6], "iao_charge": 0.78}, {"atom": "Si176", "bonds_angstrom": {"C160": 1.809, "C163": 1.856, "C158": 1.863, "Cu283": 2.671}, "bond_angles_degrees": [96.2, 109.0, 111.0, 111.2, 112.7, 115.9], "iao_charge": 0.92, "iao_charge_in_the_clean_stack": 0.99}, {"atom": "C181", "bonds_angstrom": {"H182": 1.093, "Cu283": 1.902, "Si178": 1.926, "Si175": 1.976}, "bond_angles_degrees": [86.3, 96.9, 108.3, 120.6, 120.8, 125.6], "iao_charge": -0.91, "iao_charge_in_the_clean_stack": -0.78}], "new_bonds_angstrom": {"Si176–Cu283": 2.67, "C181–Cu283": 1.9, "O224–Cu283": 2.07}, "broken_bonds_angstrom": {"Si176–C181": 2.91}, "largest_move_of_a_host_atom_angstrom": {"within 5 Å": 1.45, "beyond": 0.12}, "localised_orbitals": [{"eV": 2.06, "spin": "both", "filling": 0.0, "share_on_the_near_atoms": 0.75, "largest_shares": {"Si176": 0.27, "Cu283": 0.22, "C181": 0.13, "C158": 0.05}}], "included_correction_for_periodic_images_eV": 0.14, "near_atoms_angstrom": {"Cu283": [-0.08, -0.14, 0.2], "C181": [1.27, -1.09, -0.73], "O224": [-1.69, 0.26, 1.44], "H182": [1.79, -1.47, 0.15], "Si176": [-0.52, 0.55, -2.35], "O244": [0.65, -1.17, 2.32], "Si205": [-2.91, -0.07, 0.39], "O230": [-2.58, -1.38, -0.49], "Si175": [0.41, -2.19, -2.13], "O247": [0.92, 1.48, 2.59], "Si178": [2.25, -0.26, -2.17], "C160": [0.67, -0.62, -3.07], "O277": [1.49, 2.93, -0.58], "Si203": [0.7, 0.08, 3.39], "O278": [-0.59, -3.23, 1.26], "O257": [-3.28, 1.18, -0.54], "C158": [-2.26, 0.09, -2.81], "C163": [-0.14, 2.31, -2.79]}}, "change of HSE06's formation energy in a cell of twice the area, eV": 0.01, "higher_forms_without_the_electronic_search": {"r²SCAN": [{"eV_higher": 1.34, "net_spin_moment_mu_B": 0, "new_bonds_angstrom": {"O222–Cu283": 1.9, "O224–Cu283": 1.96}}, {"eV_higher": 1.8, "net_spin_moment_mu_B": 0, "new_bonds_angstrom": {"O222–Cu283": 1.95, "O235–Cu283": 2.31, "O241–Cu283": 2.02, "O250–Cu283": 2.33, "O253–Cu283": 2.21}}, {"eV_higher": 1.92, "net_spin_moment_mu_B": 0, "new_bonds_angstrom": {"O232–Cu283": 2.11, "O238–Cu283": 2.04, "O241–Cu283": 2.02, "O253–Cu283": 2.36}}]}}, {"charge": "0", "formation_energy_eV": {"HSE06": 0.72, "HISS": 0.64, "r²SCAN": 0.74}, "in_HSE06": {"net_spin_moment_mu_B": 1, "atoms": [{"atom": "Cu283", "bonds_angstrom": {"C181": 1.948, "O224": 2.271, "Si176": 2.357}, "bond_angles_degrees": [88.6, 114.5, 146.4], "iao_charge": 0.75}, {"atom": "Si176", "bonds_angstrom": {"C160": 1.866, "C163": 1.897, "C158": 1.904, "Cu283": 2.357}, "bond_angles_degrees": [96.0, 106.5, 108.1, 108.6, 117.1, 118.9], "iao_charge": 0.58, "iao_charge_in_the_clean_stack": 0.99}, {"atom": "C181", "bonds_angstrom": {"H182": 1.085, "Si178": 1.912, "Si175": 1.948, "Cu283": 1.948}, "bond_angles_degrees": [85.5, 103.4, 107.7, 108.0, 122.5, 126.7], "iao_charge": -0.98, "iao_charge_in_the_clean_stack": -0.78}], "new_bonds_angstrom": {"Si176–Cu283": 2.36, "C181–Cu283": 1.95, "O224–Cu283": 2.27}, "broken_bonds_angstrom": {"Si176–C181": 3.02}, "largest_move_of_a_host_atom_angstrom": {"within 5 Å": 1.63, "beyond": 0.07}, "hirshfeld_spins": {"Cu283": 0.36, "Si176": 0.2, "C181": 0.16}, "hyperfine_couplings_MHz": [{"atom": "Cu283", "isotope": "Cu-63", "isotropic": -313.1, "principal_values": [-557.3, -280.6, -101.5]}, {"atom": "Si176", "isotope": "Si-29", "isotropic": -310.8, "principal_values": [-369.7, -282.1, -280.7]}, {"atom": "C181", "isotope": "C-13", "isotropic": 65.9, "principal_values": [46.1, 47.2, 104.5]}, {"atom": "C163", "isotope": "C-13", "isotropic": 18.8, "principal_values": [15.2, 15.3, 25.8]}], "localised_orbitals": [{"eV": -0.4, "spin": "down", "filling": 1.0, "share_on_the_near_atoms": 0.48, "largest_shares": {"Cu283": 0.22, "C181": 0.07, "C160": 0.06, "Si176": 0.06}}, {"eV": 1.24, "spin": "up", "filling": 1.0, "share_on_the_near_atoms": 0.81, "largest_shares": {"Cu283": 0.25, "Si176": 0.22, "C181": 0.16, "C158": 0.05}}, {"eV": 3.02, "spin": "down", "filling": 0.0, "share_on_the_near_atoms": 0.81, "largest_shares": {"Cu283": 0.33, "Si176": 0.19, "C181": 0.13}}], "included_correction_for_periodic_images_eV": -0.01, "near_atoms_angstrom": {"Cu283": [0.0, 0.0, 0.0], "C181": [1.37, -1.19, -0.7], "O224": [-1.7, 0.26, 1.49], "Si176": [-0.55, 0.59, -2.22], "H182": [1.92, -1.61, 0.14], "O244": [0.68, -1.21, 2.41], "Si205": [-2.87, -0.06, 0.39], "O230": [-2.58, -1.38, -0.49], "Si175": [0.44, -2.18, -2.1], "Si178": [2.25, -0.29, -2.14], "O247": [0.92, 1.47, 2.6], "C160": [0.65, -0.59, -3.03], "O277": [1.48, 2.93, -0.59], "Si203": [0.68, 0.07, 3.41], "O278": [-0.59, -3.23, 1.27], "O257": [-3.3, 1.18, -0.54], "C158": [-2.28, 0.1, -2.84], "C163": [-0.15, 2.34, -2.82]}}, "change of HSE06's formation energy in a cell of twice the area, eV": -0.01, "higher_forms_without_the_electronic_search": {"r²SCAN": [{"eV_higher": 3.26, "net_spin_moment_mu_B": 1, "new_bonds_angstrom": {"Si174–Cu283": 2.39, "O222–Cu283": 2.08, "O241–Cu283": 2.25, "O250–Cu283": 2.32, "O253–Cu283": 2.26}}]}}, {"charge": "−1", "formation_energy_eV": {"HSE06": 3.42, "HISS": 3.74, "r²SCAN": 3.05}, "in_HSE06": {"net_spin_moment_mu_B": 0, "atoms": [{"atom": "Cu283", "bonds_angstrom": {"C181": 1.976, "Si176": 2.216}, "bond_angles_degrees": [97.9], "iao_charge": 0.62}, {"atom": "Si176", "bonds_angstrom": {"C160": 1.918, "C158": 1.922, "C163": 1.922, "Cu283": 2.216}, "bond_angles_degrees": [91.9, 104.1, 105.0, 107.6, 121.5, 121.9], "iao_charge": 0.38, "iao_charge_in_the_clean_stack": 0.99}, {"atom": "C181", "bonds_angstrom": {"H182": 1.079, "Si178": 1.888, "Si175": 1.919, "Cu283": 1.976}, "bond_angles_degrees": [85.1, 96.7, 100.1, 116.7, 122.9, 128.0], "iao_charge": -1.09, "iao_charge_in_the_clean_stack": -0.78}], "new_bonds_angstrom": {"Si176–Cu283": 2.22, "C181–Cu283": 1.98}, "broken_bonds_angstrom": {"Si176–C181": 3.17}, "largest_move_of_a_host_atom_angstrom": {"within 5 Å": 1.83, "beyond": 0.09}, "localised_orbitals": [{"eV": -0.09, "spin": "both", "filling": 1.0, "share_on_the_near_atoms": 0.56, "largest_shares": {"Cu283": 0.26, "C160": 0.11, "C181": 0.07}}, {"eV": 0.21, "spin": "both", "filling": 1.0, "share_on_the_near_atoms": 0.7, "largest_shares": {"Cu283": 0.45, "C181": 0.1}}, {"eV": 0.56, "spin": "both", "filling": 1.0, "share_on_the_near_atoms": 0.85, "largest_shares": {"Cu283": 0.47, "C181": 0.11, "C160": 0.09}}, {"eV": 2.38, "spin": "both", "filling": 1.0, "share_on_the_near_atoms": 0.88, "largest_shares": {"Cu283": 0.33, "Si176": 0.18, "C181": 0.15}}], "included_correction_for_periodic_images_eV": 0.09, "near_atoms_angstrom": {"Cu283": [0.05, -0.03, -0.13], "C181": [1.47, -1.29, -0.69], "Si176": [-0.6, 0.62, -2.15], "O224": [-1.69, 0.28, 1.57], "H182": [2.06, -1.74, 0.1], "Si205": [-2.75, -0.01, 0.37], "O244": [0.69, -1.24, 2.5], "O230": [-2.59, -1.38, -0.49], "Si175": [0.46, -2.17, -2.06], "Si178": [2.24, -0.31, -2.11], "C160": [0.64, -0.58, -3.0], "O247": [0.91, 1.47, 2.64], "O277": [1.48, 2.94, -0.6], "Si203": [0.66, 0.07, 3.44], "O278": [-0.59, -3.23, 1.28], "O257": [-3.32, 1.2, -0.55], "C158": [-2.31, 0.11, -2.86], "C163": [-0.16, 2.36, -2.84]}}, "change of HSE06's formation energy in a cell of twice the area, eV": -0.01, "higher_forms_without_the_electronic_search": {"r²SCAN": [{"eV_higher": 3.61, "net_spin_moment_mu_B": 0, "new_bonds_angstrom": {"Si174–Cu283": 2.27, "Si177–Cu283": 2.34, "O222–Cu283": 2.15, "O250–Cu283": 2.24}}]}}], "charges_tried_and_not_held": {"r²SCAN": {"+4": "a hole lay in the stack's own filled states, wholly or in part", "+3": "a hole lay in the stack's own filled states, wholly or in part", "+2": "a hole lay in the stack's own filled states, wholly or in part"}}, "agreement_of_the_functionals": {"formation_energies_of_one_sign": "3 of 3"}, "run_times": ["r²SCAN relaxation in our DFT code (282 atoms): 48 s on 16 vCPUs (AMD EPYC).", "search of the defect's forms with the learned potential PET-MAD, 2 runs (283 atoms): 524 to 1,136 s each on 16 vCPUs (AMD EPYC).", "r²SCAN single point with a search for lower states in our DFT code (282 atoms): 100 s on 16 vCPUs (AMD EPYC).", "r²SCAN rough single points on the proposed forms in our DFT code, 3 runs (283 atoms): 65 to 156 s each on 16 vCPUs (AMD EPYC 9755, Intel Xeon 6975P-C).", "r²SCAN relaxation in our DFT code, 20 runs (283 atoms): 11 to 30 s each on one H100.", "relaxations with a learned potential, and not DFT, 6 runs (283 atoms): 10 to 18 s each on one shared H100.", "r²SCAN single point with a search for lower states in our DFT code, 3 runs (283 atoms): 16 to 20 s each on one H100.", "HSE06 relaxation in our DFT code (282 atoms): 221 s on 16 vCPUs (AMD EPYC).", "HSE06 single point with a search for lower states in our DFT code (282 atoms): 29 s on one H200.", "HSE06 relaxation in our DFT code, 6 runs (283 to 565 atoms): 19 to 66 s each on one H100.", "HSE06 single point with a search for lower states in our DFT code, 7 runs (283 atoms): 33 to 43 s each on one H100.", "HISS single point with a search for lower states in our DFT code, 3 runs (283 atoms): 51 to 70 s each on one H100.", "HISS single point with a search for lower states in our DFT code (282 atoms): 53 s on one H200.", "TASK single point with a search for lower states in our DFT code, 3 runs (283 atoms): 14 to 19 s each on one H100.", "TASK single point with a search for lower states in our DFT code (282 atoms): 84 s on 16 vCPUs (AMD EPYC).", "HSE06 relaxation in our DFT code (564 atoms): 32 s on one H200."]}